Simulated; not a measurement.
{"material": "amorphous Al₅₆B₄₄ oxynitride with 39% N", "family": "silicate glasses and oxynitrides", "design": {"base": "B", "second": "Al", "second_percent": 56, "third": null, "third_percent": 0, "fourth": null, "fourth_percent": 0, "nitrogen": 39}, "nominal_atomic_percent": {"Al": 24.83, "B": 19.51, "N": 21.71, "O": 33.95}, "method": "One cell of this glass, which learned potentials quenched from the melt and DFT then relaxed. One cell's values scatter about the glass's. Springs kept the hot anions from pairing. So fast a quench leaves more disorder than a real glass has, and the composition may really crystallise or unmix. VASP then calculated the cells in r²SCAN+rVV10 at one k-point, without spin. A cell counts as relaxed if no force is over 0.15 eV/Å. A learned potential proposes how the ions follow a strain or a field, and directions in which it slides are pinned. That can leave one cell's modulus a fifth too high. The moduli are Voigt's averages, an upper bound. Neighbours are counted within 1.32 times the cation's usual distance to its three nearest anions, and their means are over the cations. The mean bond length averages each kind of bond's median. The formation energy is from the elements' crystals and molecules, whose runs had their own cutoff and k-meshes, with no correction. The electrons' responses are plain r²SCAN's. The spectrum is of independent electrons on a finer mesh, with the empty bands raised by HSE06's shift. Tauc's line is fitted where α is 30,000 to 200,000 per cm, and no gap is given where it ends well below the cells' lowest transitions. The index is at 633 nm, from ε∞ in a finite field, with that spectrum's dispersion.", "check_against_measurements": {"summary": "Against measurements on dense films and bulk glasses of oxides and oxynitrides, this method's mean error, and its root-mean-square error in a change, were: density 1% low and 5% (45 cases); Young's modulus 18% low and 21% (29 cases); index 1% high and 3% (34 cases); dielectric constant κ 3% low and 37% (76 cases); Tauc gap 13% low and 23% (31 cases, and 1 with no value). Over amorphous materials of all sorts, they were 1% high and 2% for 50 bond lengths, and 1% high and 13% for 53 coordination numbers. No formation energy or thermal conductivity was compared.", "properties": {"density": {"bar": "met", "least_change_taken_as_resolved": "12%"}, "Young's modulus": {"bar": "missed, with an error in a change of 21% (23% among films), against a bar of 11% and 64% for predicting no change", "least_change_taken_as_resolved": "26%"}, "refractive index": {"bar": "missed, with an error in a change of 4.1% among films, against a bar of 3.5% and 19% for predicting no change", "least_change_taken_as_resolved": "7%"}, "dielectric constant κ": {"bar": "missed, with an error in a change of 37% (45% among films), against a bar of 15% and 90% for predicting no change", "least_change_taken_as_resolved": "57%"}, "Tauc gap": {"bar": "missed, with an error in a change of 23%, against a bar of 9% and 39% for predicting no change", "least_change_taken_as_resolved": "26%"}, "mean bond length": {"bar": "missed, with an error in a change of 2.7% among films, against a bar of 2% and 22% for predicting no change", "least_change_taken_as_resolved": "4%"}, "mean coordination number": {"bar": "missed, with an error in a change of 13% (15% among films), against a bar of 10% and 69% for predicting no change", "least_change_taken_as_resolved": "17%"}}}, "caution": "Some of these results are doubtful; see the notes after them.", "atoms_in_the_cell": {"Al": 25, "B": 19, "N": 22, "O": 33}, "density_g_per_cm3": 2.672, "youngs_modulus_gpa": 131.947, "mean_coordination": 3.727, "mean_bond_length_angstrom": 1.697, "formation_energy_ev_per_atom": -2.162, "bulk_modulus_gpa": 95.128, "shear_modulus_gpa": 51.996, "failures": [], "structure_from_the_learned_potential": {"cubic_cell_side_angstrom": 10.224, "positions_angstrom": {"Al": [[5.162, 3.668, 4.588], [2.986, 3.246, 5.876], [6.862, 6.635, 4.116], [5.119, 2.366, 0.44], [7.616, 2.897, 8.871], [5.693, 7.767, 6.679], [2.881, 4.187, 8.876], [0.806, 9.121, 7.736], [1.114, 3.044, 3.11], [6.829, 1.959, 6.524], [3.333, 7.564, 8.726], [0.168, 3.419, 5.658], [7.509, 6.94, 8.674], [5.521, 9.967, 8.259], [9.988, 3.686, 0.221], [1.774, 9.895, 3.028], [4.041, 1.853, 8.226], [6.666, 0.566, 2.223], [5.391, 4.684, 7.552], [3.875, 1.134, 3.286], [9.657, 0.994, 1.465], [8.369, 10.22, 8.8], [2.028, 6.373, 2.814], [4.311, 9.641, 0.696], [8.237, 2.022, 4.132]], "B": [[7.335, 4.124, 0.899], [9.551, 0.849, 6.483], [9.559, 6.908, 3.616], [5.649, 4.711, 2.658], [3.48, 5.822, 6.507], [1.441, 1.609, 7.486], [2.137, 7.97, 5.448], [1.642, 5.256, 0.872], [6.417, 8.624, 2.374], [8.068, 9.776, 6.195], [9.896, 8.529, 1.704], [6.628, 6.424, 1.293], [4.089, 7.092, 4.434], [4.634, 0.978, 5.614], [0.958, 7.598, 0.019], [3.416, 3.978, 1.894], [5.962, 9.12, 4.765], [9.337, 4.839, 7.895], [6.758, 8.476, 0.003]], "N": [[4.627, 0.799, 9.635], [1.549, 6.644, 0.954], [0.317, 1.822, 6.617], [6.581, 9.445, 3.473], [6.844, 2.956, 0.243], [2.071, 4.561, 2.138], [3.151, 6.871, 5.551], [2.459, 2.69, 7.639], [5.436, 7.568, 4.869], [8.368, 0.896, 5.619], [4.058, 2.093, 4.917], [7.052, 8.916, 8.864], [6.986, 7.089, 0.145], [4.286, 4.611, 6.03], [0.22, 9.753, 2.173], [9.293, 9.774, 7.213], [6.866, 9.083, 6.062], [4.447, 4.022, 2.88], [6.287, 9.323, 1.094], [5.155, 1.093, 6.942], [6.369, 5.066, 1.481], [3.337, 5.828, 7.983]], "O": [[7.434, 1.328, 8.127], [3.633, 3.409, 0.657], [6.279, 4.992, 3.908], [1.684, 3.71, 4.825], [4.763, 10.092, 4.808], [3.681, 6.88, 3.176], [6.245, 6.313, 7.559], [2.051, 1.477, 3.24], [10.004, 8.232, 0.312], [4.469, 8.572, 7.669], [9.684, 3.006, 4.077], [1.321, 8.135, 6.481], [6.696, 2.641, 4.823], [4.615, 3.522, 8.71], [3.95, 8.134, 10.214], [8.926, 6.023, 8.387], [9.134, 0.814, 10.07], [1.517, 7.987, 9.023], [8.652, 4.477, 0.99], [9.242, 7.607, 2.451], [6.85, 3.61, 7.387], [3.406, 9.929, 2.202], [5.217, 1.549, 2.121], [2.099, 8.797, 4.349], [9.254, 3.654, 8.784], [8.528, 6.658, 4.467], [8.172, 1.391, 2.488], [9.816, 4.656, 6.676], [0.306, 2.545, 1.473], [6.434, 7.236, 2.447], [0.594, 6.453, 3.8], [1.691, 0.395, 8.053], [1.346, 4.496, 9.928]]}}, "structure_relaxed_by_dft": {"cubic_cell_side_angstrom": 10.216, "positions_angstrom": {"Al": [[5.153, 3.66, 4.575], [2.988, 3.252, 5.879], [6.854, 6.613, 4.124], [5.104, 2.382, 0.418], [7.623, 2.884, 8.854], [5.684, 7.748, 6.669], [2.894, 4.184, 8.898], [0.805, 9.116, 7.742], [1.115, 3.043, 3.111], [6.822, 1.949, 6.511], [3.326, 7.559, 8.714], [0.169, 3.431, 5.648], [7.517, 6.944, 8.67], [5.519, 9.952, 8.241], [9.983, 3.675, 0.213], [1.764, 9.883, 3.022], [4.031, 1.843, 8.217], [6.65, 0.581, 2.212], [5.408, 4.669, 7.541], [3.867, 1.118, 3.287], [9.649, 1.003, 1.46], [8.369, 10.213, 8.795], [2.023, 6.369, 2.83], [4.305, 9.629, 0.699], [8.224, 2.022, 4.119]], "B": [[7.328, 4.118, 0.893], [9.545, 0.852, 6.475], [9.554, 6.889, 3.642], [5.632, 4.703, 2.644], [3.477, 5.814, 6.511], [1.43, 1.622, 7.489], [2.135, 7.949, 5.439], [1.632, 5.271, 0.877], [6.426, 8.623, 2.39], [8.057, 9.766, 6.188], [9.873, 8.519, 1.712], [6.641, 6.423, 1.307], [4.092, 7.071, 4.424], [4.615, 0.975, 5.607], [0.947, 7.594, 0.026], [3.4, 3.989, 1.884], [5.955, 9.12, 4.762], [9.353, 4.848, 7.891], [6.763, 8.468, 0.016]], "N": [[4.624, 0.794, 9.625], [1.547, 6.656, 0.967], [0.313, 1.831, 6.607], [6.588, 9.46, 3.478], [6.836, 2.953, 0.236], [2.063, 4.569, 2.142], [3.148, 6.851, 5.538], [2.452, 2.697, 7.644], [5.435, 7.561, 4.86], [8.368, 0.894, 5.602], [4.045, 2.09, 4.91], [7.048, 8.913, 8.871], [7.01, 7.082, 0.157], [4.295, 4.604, 6.028], [0.202, 9.743, 2.17], [9.289, 9.765, 7.207], [6.846, 9.087, 6.078], [4.434, 4.01, 2.865], [6.281, 9.312, 1.103], [5.145, 1.089, 6.933], [6.359, 5.064, 1.474], [3.327, 5.82, 7.987]], "O": [[7.425, 1.317, 8.109], [3.624, 3.454, 0.621], [6.258, 4.985, 3.903], [1.692, 3.704, 4.82], [4.74, 10.08, 4.794], [3.686, 6.863, 3.161], [6.245, 6.305, 7.565], [2.043, 1.471, 3.242], [9.976, 8.222, 0.311], [4.466, 8.562, 7.658], [9.671, 3.008, 4.072], [1.345, 8.145, 6.489], [6.675, 2.62, 4.806], [4.63, 3.504, 8.688], [3.965, 8.121, 10.199], [8.935, 6.024, 8.398], [9.131, 0.845, 10.051], [1.515, 7.99, 9.029], [8.65, 4.473, 0.983], [9.245, 7.586, 2.468], [6.863, 3.599, 7.364], [3.392, 9.916, 2.194], [5.192, 1.552, 2.102], [2.085, 8.768, 4.327], [9.255, 3.645, 8.768], [8.515, 6.648, 4.492], [8.166, 1.394, 2.477], [9.85, 4.677, 6.675], [0.313, 2.548, 1.477], [6.45, 7.231, 2.464], [0.6, 6.437, 3.827], [1.68, 0.403, 8.061], [1.333, 4.501, 9.921]]}}, "notes_on_the_results": {"known_limit": "Over the 6 cells of amorphous Al₅₆B₄₄ oxynitride with 39% N, 6 of the 114 B atoms have only two neighbours. The learned potential's fast quench often leaves such atoms, so boron's coordination here, and the properties that depend on it, needn't be a real glass's."}, "run_times": ["melt and quench on the learned potential PET-MAD-S 1.6 (with VASP's single points, to correct its pressure), 6 runs (97 to 99 atoms): 5,778 to 6,506 s each on 4 vCPUs (AMD EPYC).", "r²SCAN+rVV10 relaxation in VASP, 6 runs (97 to 99 atoms): 263 to 509 s each on 16 vCPUs (AMD EPYC).", "r²SCAN response to a field in VASP, 4 runs (97 atoms): 503 to 1,112 s each on 16 vCPUs (AMD EPYC).", "r²SCAN+rVV10 force constants in VASP, 4 runs (97 atoms): 565 to 1,148 s each on 16 vCPUs (AMD EPYC).", "r²SCAN+rVV10 elastic constants in VASP, 6 runs (97 to 99 atoms): 424 to 934 s each on 16 vCPUs (AMD EPYC, Intel Xeon).", "HSE06 levels in VASP, 4 runs (97 atoms): 76 to 105 s each on 16 vCPUs (AMD EPYC, Intel Xeon).", "r²SCAN optical spectrum in VASP, 4 runs (97 atoms): 336 to 507 s each on 16 vCPUs (AMD EPYC)."]}